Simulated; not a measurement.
{"formula": "SrCoZn", "space_group": "Imma", "property": "optical response and colour of a metal", "method": {"name": "r²SCAN", "program": "dft", "known_error": "In our tests on 21 metals, its reflectance near 633 nm missed the measured one by 4 percentage points in the median, but by 19 to 28 in copper, TiN and AuAl₂, and in an earlier test by 38 in VN."}, "notes": ["The spectrum is that of independent particles, without local fields or spin–orbit coupling. The free electrons' damping isn't calculated, but taken as 0.1 eV. The transitions between bands are smeared by 0.1 eV, and their lifetimes, which would smooth peaks and dips, are left out.", "A reflectance is a flat surface's at normal incidence, and the colour is that of its mirror reflection in daylight. They and ε are means over polarisations. The film is free-standing and has that mean ε, and the sunlight is AM1.5G. The sphere is far smaller than the wavelength, and a value for a range is a mean over photon energy.", "These are the figures of the magnetic order that is given, and can change much with that order. The plasma energy and colour can be far off if the moments are false.", "The lowest plasmon is taken as the first energy at which ε₁ rises through zero with an ε₂ under 2, or under 5 if that zero is sharp. The strongest peak of energy loss can lie far higher. Over 8 eV ε₁ often grazes zero, so the plasmon can be many eV wide, and another zero could have counted. Its energy hasn't been tested against measurement.", "The remaining notes are on the crystal's structure and ground state.", "r²SCAN puts the magnetic metals Cr, Fe and Co too low in energy beside many of their compounds, so one that has been made can seem unstable, most of all where that element is among its competing phases.", "r²SCAN can give a metal moments that are too large, or that the real one lacks, and can choose the wrong order."], "values": {"unscreened_plasma_energy_of_free_electrons_eV": 3.73, "least_unscreened_plasma_energy_over_polarisations_eV": 2.97, "polarisation_of_plasmon_and_onset": "along b", "lowest_plasmon_eV": 11.14, "interband_onset_eV": null, "reflectance_percent": {"450 nm": 55, "550 nm": 56, "633 nm": 55, "650 nm": 55}, "permittivity_at_633_nm": {"ε1": -2.8, "ε2": 18}, "interband_ε2": {"0.5 eV": 43, "0.75 eV": 45, "1 eV": 33, "1.25 eV": 23, "1.5 eV": 20, "2 eV": 17, "3 eV": 10, "5 eV": 3.5}, "plasmonic_quality_−ε1/ε2_at_633_nm": 0.16, "colour_CIELAB": {"L*": 79, "a*": 0, "b*": 0, "C*": 0}, "sunlight_absorbed_by_an_opaque_piece_percent": 41, "daylight_through_a_10_nm_film_percent": 27, "width_of_hyperbolic_range_eV": 0.0, "absorption_of_a_small_sphere_in_water_um2_per_um3": {"400 to 700 nm": 19, "700 to 1350 nm": 6.4}, "mean_interband_ε2_from_800_to_2500_nm": 33}, "structure": {"cell": {"a": 5.283, "b": 5.59, "c": 8.099}, "sites": [["Sr", "4e", 0, 0.25, 0.6232], ["Co", "4c", 0.25, 0.25, 0.25], ["Zn", "4a", 0, 0, 0]], "relaxed_in": "r²SCAN", "starting_structure": "a guess, made by putting other elements into a known structure and scaling its cell"}, "ground_state": {"method": "r²SCAN", "program": "dft", "energy_above_hull_meV_per_atom": 298, "magnetic_order": "ferromagnetic"}, "notes_on_the_results": {"notes": ["The free electrons' plasma energy is 3.73 eV (3.8 along a, 4.3 along b and 3.0 along c). The plasmon is given for light polarised along b, where the crystal conducts best. That polarisation's ε₁ first rises through zero at 1.76 eV, but with an ε₂ of 17 that is too damped to count as a plasmon. The lowest zero that is sharp, or has little loss, is the plasmon at 11.14 eV.", "Up to 8 eV, the mean ε₂ of the transitions between bands has a local peak of 4.4 at 5.6 eV. For light polarised along b, the ε₂ of the transitions between bands is already over 1 at 0.3 eV, the lowest energy that is looked at, so no onset is given. A clear window, in which it stays under 1 just above the plasmon, is looked for only where the plasmon lies under 5 eV.", "At 633 nm, depending on the polarisation, it reflects 52% along a, 53% along b and 61% along c, a contrast of 9 points.", "Between 0.5 and 5 eV, a small sphere of it in water absorbs with its most prominent peak at 4.48 eV, where its cross-section for each volume is 108 μm² per μm³ and ε is −2.6 + 3.2i for the polarisation that absorbs most. The sphere's plasmon needs ε₁ near −3.5 and a small ε₂.", "From 6.02 eV to 6.98 eV, ε₁ is negative for one polarisation and positive for another, and that is the widest of several such stretches. But to count as hyperbolic it has to be larger in size than ε₂ in both, and no such range is 0.05 eV wide. Within that stretch it comes nearest at 6.28 eV, where ε is 0.44 + 3.2i along a, −0.76 + 3.5i along b and −1.2 + 4.2i along c."]}, "run_times": {"this_property": ["r²SCAN single point with independent-particle optics (6 atoms, 1,024 k-points, 97 bands, k·p interpolation between the k-points, spin-polarised): 80 s on 16 vCPUs (AMD EPYC)."]}}